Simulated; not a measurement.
{"formula": "Hf5MnRu4", "space_group": "P4/mmm", "property": "plasma frequency and Fermi velocity", "method": {"name": "r²SCAN", "program": "The DFT code and BoltzTraP2 26.3.1", "known_error": "In our tests on 28 metals, its plasma frequencies missed the measured ones by 13% in the median and were mostly too high, most of all in the magnets Fe and FeSn, at 1.7 and 2.6 times the measured."}, "notes": ["BoltzTraP2 interpolated the bands from 308 irreducible k-points. The sums over the Fermi surface are at 300 K, without spin–orbit coupling. The plasma frequency is Drude's, unscreened. All electrons are taken to have one mean free path λ, which isn't calculated. Correlations that make electrons heavier are left out.", "These are the figures of the magnetic order that is given, and can change much with that order."], "caution": "The crystal's structure or ground state is in some doubt; see the notes after the results.", "structure": {"cell": {"a": 3.211, "c": 16.088}, "sites": [["Hf", "1a", 0, 0, 0], ["Hf", "2g", 0, 0, 0.2026], ["Hf", "2g", 0, 0, 0.4048], ["Mn", "1d", 0.5, 0.5, 0.5], ["Ru", "2h", 0.5, 0.5, 0.1003], ["Ru", "2h", 0.5, 0.5, 0.3004]], "relaxed_in": "r²SCAN", "starting_structure": "a calculated one from the Alexandria database"}, "values": {"plasma_frequency_eV": 4.08, "rms_fermi_velocity_1e5_m_per_s": 5.87, "resistivity_times_mean_free_path_1e-16_ohm_m2": 20.6, "lowest_plasma_frequency_eV": 3.11, "highest_plasma_frequency_eV": 4.49, "resistivity_times_mean_free_path_along_best_axis_1e-16_ohm_m2": 16.9, "resistivity_times_mean_free_path_along_worst_axis_1e-16_ohm_m2": 37.2, "spin_polarisation_of_current_percent": 0}, "ground_state": {"method": "r²SCAN", "program": "dft", "energy_above_hull_meV_per_atom": 28, "magnetic_order": "ferromagnetic", "kind_of_order_is_decided_in_this_method": false}, "notes_on_the_results": {"notes": ["The plasma frequency is 4.49 eV in the ab plane and 3.11 along c, with a root mean square of 4.08.", "The resistivity times λ is 16.9 × 10⁻¹⁶ Ω m² in the ab plane and 37.2 along c, with a harmonic mean of 20.6.", "The mean plasma frequency is 2.89 eV for the majority spin and 2.88 eV for the minority spin, which add in squares. In these sums the two spins have 0.10 and 0.20 states per eV and atom, with root-mean-square velocities of 7.13 and 5.10 × 10⁵ m/s. With one relaxation time, the current's spin polarisation is 0%.", "The remaining notes are on the crystal's structure and ground state.", "The magnetic order is undecided, since the lowest states are too close to rank with confidence. DFT often gives a metal weak moments that the real one lacks, so this one's may not be real."]}, "run_times": {"this_property": ["r²SCAN single point with band energies, 5 runs (10 atoms, 512 k-points, spin-polarised): from 26 s (bands at 57 k-points) to 56 s (bands at 320 k-points) on 16 vCPUs (AMD EPYC), summing to 3.2 min.", "BoltzTraP2, band interpolation and Boltzmann transport, 3 runs (10 atoms, 16 bands): from 15 s (57 irreducible k-points) to 17 s (132 irreducible k-points) on 4 vCPUs (AMD EPYC), summing to 48 s.", "Together these used 55 vCPU-minutes."]}}